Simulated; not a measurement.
{"reaction": "AlHBr2 → AlBr2 + H", "what": "Loss of H from dibromohydridoaluminium as a radical, in the gas", "about": "Each species is calculated as one uncharged molecule in vacuum, in its lowest form found, whatever its form in a real solid, liquid or vapour. Molecules are chosen to fill series, and some have never been made.", "series": ["Loss of H from MHBr2 as a radical, in the gas", "Loss of H from AlHZ2 as a radical, in the gas", "Loss of H from AlHₙBr₃₋ₙ as a radical, in the gas"], "method": {"program": "The DFT code, in Gaussian basis sets, with all electrons and scalar relativity (X2C).", "structures": "Shapes, conformers and spins were searched with the learned potential OrbMol-v2. The lowest few of each spin were then relaxed in PBE0-D3(BJ), which also gave the harmonic vibrations. That used x2c-TZVPPall on C and H, and the energies' basis on other atoms.", "energies": "Single points on those structures, each with a search for lower electronic states, in x2c-TZVPPall (quadruple zeta from K on) with added diffuse functions, and with no counterpoise correction. Open shells are unrestricted, and so is a singlet where that lowers it. Each species has the spin that is lowest in ωB97M-V, which is the main method. ωB97M(2) is a double hybrid.", "CCSD(T)": "On restricted Hartree–Fock orbitals, in x2c-TZVPPall, plus MP2's change on going to x2c-QZVPPall with added diffuse functions. Hf to Hg instead have cc-pwCVTZ-PP and cc-pwCVQZ-PP, with core potentials. The valence is correlated, with any shells just under it, and the rest is frozen. It isn't extrapolated to a complete basis.", "thermal_terms": "An ideal gas at 1 bar, of rigid rotors with PBE0-D3(BJ)'s unscaled harmonic vibrations. The entropy of modes under about 100 cm⁻¹ is damped by Grimme's formula. Only one conformer counts, so entropies and free energies of floppy molecules are rough. All the methods share these terms, and the spin–orbit shift.", "charges_and_bond_orders": "Intrinsic charges and spin populations come from the DFT code's own form of intrinsic atomic orbitals, and bond orders are Wiberg–Mayer indices in similar orbitals.", "spin_orbit_coupling": "Only degenerate radicals' first-order lowering is counted, from their PBE0 orbitals, or for a free atom from the DFT code's built-in PBE atom."}, "check_against_measurements": "This reaction counts as unchecked, as the check had too few cases like it. On 36 measured main-group bond enthalpies (nearly all to H, halogens or alkyls, and none of them to Ga or In), ωB97M-V is off by a mean of 10 kJ/mol (3.1%), and passes the marks that were set beforehand.", "check_of_the_search": "Of 139 random reactions that were searched again, with 2.5 times the effort and other random starts, 0 of 263 species and 2 of 32 saddles came out over 4 kJ/mol lower. The largest fall in a barrier was 41 kJ/mol (13%). The reaction enthalpies moved by a mean of 0.1 kJ/mol (0.04%). That leaves out 1 whose repeat hadn't ended.", "products_less_reactants": {"enthalpy_at_298_K_kJ_per_mol": {"ωB97M-V": 348.7, "PBE0-D3(BJ)": 323.6, "r²SCAN-D4": 327.0, "ωB97M(2)": 345.3, "CCSD(T)": 347.2}, "agreement": "The 5 values agree on its sign. They span 25 kJ/mol, or 7% of ωB97M-V's.", "its_parts_kJ_per_mol": {"ωB97M-V electronic energy": 362.0, "spin–orbit shift": 0.0, "PBE0-D3(BJ) zero-point energy": -18.6, "heating to 298 K": 5.2}, "PBE0-D3(BJ)_entropy_at_298_K_J_per_mol_K": 116, "ωB97M-V_Gibbs_energy_at_1_bar_kJ_per_mol": {"298 K": 314, "500 K": 290, "700 K": 266}, "D3(BJ)_dispersion's_part_of_PBE0's_value_kJ_per_mol": 0.7}, "the_broken_bond_in_PBE0-D3(BJ)": {"ligand": "H", "distances_Å": {"Al–H": 1.564}, "bond_order": 0.88, "relaxed_force_constant_N_per_m": 228, "ligand's_intrinsic_charge_e": -0.22, "ligand's_Bader_charge_e": -0.69, "electronic_energy_to_part_the_unrelaxed_fragments_kJ_per_mol": 337, "their_relaxation_afterwards_kJ_per_mol": {"the rest": -1, "the ligand": 0}}, "ceilings_on_the_rate": {"method": "A rough ceiling, as no path was searched: the equilibrium constant, times the rate at which the two products would rejoin if every collision of hard spheres 5 Å across did so, and at most kT/h. A barrier to rejoining, a change of spin or the need to line up makes the real rate lower, perhaps by powers of ten. It's the forward rate alone, in the high-pressure limit, so a small molecule at a reactor's pressure can be far slower, and a surface far faster. The rates aren't checked against measurements, and an error of 10 kJ/mol changes one 8-fold at 300 °C. The methods share their entropies, whose error can be tenfold too, and isn't in the spread.", "200 °C": {"log10_of_the_rate_per_s": {"ωB97M-V": -21.8, "PBE0-D3(BJ)": -19.1, "r²SCAN-D4": -19.5, "ωB97M(2)": -21.5, "CCSD(T)": -21.7}, "spread_across_methods_in_powers_of_ten": 2.8, "in_ωB97M-V": {"set_by": "the products' parting", "ΔH_kJ_per_mol": 350, "log10_of_the_prefactor_of_exp(−ΔH/RT)_per_s": 16.8}}, "300 °C": {"log10_of_the_rate_per_s": {"ωB97M-V": -15.1, "PBE0-D3(BJ)": -12.9, "r²SCAN-D4": -13.2, "ωB97M(2)": -14.8, "CCSD(T)": -15.0}, "spread_across_methods_in_powers_of_ten": 2.3, "in_ωB97M-V": {"set_by": "the products' parting", "ΔH_kJ_per_mol": 351, "log10_of_the_prefactor_of_exp(−ΔH/RT)_per_s": 16.8}}, "400 °C": {"log10_of_the_rate_per_s": {"ωB97M-V": -10.4, "PBE0-D3(BJ)": -8.5, "r²SCAN-D4": -8.7, "ωB97M(2)": -10.2, "CCSD(T)": -10.3}, "spread_across_methods_in_powers_of_ten": 1.9, "in_ωB97M-V": {"set_by": "the products' parting", "ΔH_kJ_per_mol": 351, "log10_of_the_prefactor_of_exp(−ΔH/RT)_per_s": 16.8}}}, "species": [{"species": "AlHBr2", "name": "dibromohydridoaluminium", "formula": "HAlBr2", "spin": "singlet", "starts_relaxed": {"by the learned potential": 16, "by DFT, until clearly higher": 3}, "in_PBE0-D3(BJ)": {"bonds_to_the_centre": [{"ligand": "H", "count": 1, "distances_Å": {"Al–H": 1.564}, "bond_order": 0.88, "relaxed_force_constant_N_per_m": 228, "ligand's_intrinsic_charge_e": -0.22}, {"ligand": "Br", "count": 2, "distances_Å": {"Al–Br": 2.237}, "bond_order": 1.04, "relaxed_force_constant_N_per_m": 220, "ligand's_intrinsic_charge_e": -0.29}], "angles_degrees": {"Br–Al–Br": [118], "Br–Al–H": [121]}, "centre's_charge_e": {"intrinsic": 0.81, "Bader": 2.27}, "dipole_moment_D": 0.86, "highest_filled_level_eV": -8.63, "orbital_gap_eV": 6.99, "zero_point_energy_kJ_per_mol": 23.9, "entropy_at_298_K_J_per_mol_K": 311, "strongest_harmonic_infrared_bands_[cm⁻¹,km/mol]": [[361, 27], [430, 75], [478, 76], [631, 244], [1995, 108]], "atoms_Å": "Al 0.000 0.000 0.000; H -0.882 -0.875 -0.950; Br -0.452 0.125 2.187; Br 1.742 1.155 -0.797"}}, {"species": "AlBr2", "name": "aluminium dibromide", "formula": "AlBr2", "spin": "doublet", "⟨S²⟩_in_ωB97M-V": 0.752, "starts_relaxed": {"by the learned potential": 8, "by DFT, until clearly higher": 3}, "in_PBE0-D3(BJ)": {"bonds_to_the_centre": [{"ligand": "Br", "count": 2, "distances_Å": {"Al–Br": 2.262}, "bond_order": 1.08, "relaxed_force_constant_N_per_m": 193, "ligand's_intrinsic_charge_e": -0.28}], "angles_degrees": {"Br–Al–Br": [119]}, "centre's_charge_e": {"intrinsic": 0.57, "Bader": 1.55}, "centre's_intrinsic_spin_population": 0.79, "dipole_moment_D": 1.31, "highest_filled_level_eV": -6.55, "orbital_gap_eV": 3.16, "zero_point_energy_kJ_per_mol": 5.4, "entropy_at_298_K_J_per_mol_K": 312, "strongest_harmonic_infrared_bands_[cm⁻¹,km/mol]": [[340, 29], [462, 139]], "atoms_Å": "Al 0.000 0.000 0.000; Br -0.490 1.222 1.839; Br 2.164 -0.358 -0.554"}}, {"species": "H", "name": "hydrogen atom", "formula": "H", "smiles": "[H]", "spin": "doublet", "⟨S²⟩_in_ωB97M-V": 0.75}], "run_times": ["search over shapes, conformers and spins, with the learned potential OrbMol-v2, 2 runs (3 to 4 atoms): 12 to 15 s each on 4 vCPUs (AMD EPYC, Intel Xeon).", "PBE0-D3(BJ) relaxations and vibrations, in the DFT code, 3 runs (1 to 4 atoms): 4 to 128 s each on 4 vCPUs (AMD EPYC, Intel Xeon).", "single points in four functionals, with PBE0's charges and bond orders, in the DFT code, 3 runs (1 to 4 atoms): 7 to 42 s each on 4 vCPUs (AMD EPYC, Intel Xeon).", "CCSD(T) in a triple-zeta basis, and MP2 in a quadruple-zeta one, in the DFT code, 2 runs (3 to 4 atoms): 23 s each on 8 vCPUs (AMD EPYC, Intel Xeon).", "CCSD(T) in a triple-zeta basis, and MP2 in a quadruple-zeta one, in the DFT code (1 atoms): 2 s on 4 vCPUs (AMD EPYC).", "PBE0-D3(BJ) single points of the two unrelaxed fragments, in the DFT code (3 atoms): 8 s on 4 vCPUs (AMD EPYC)."]}